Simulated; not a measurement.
{"formula": "NbCoNiGa", "space_group": "F-43m", "property": "relaxed structure and formation energy", "method": {"name": "r²SCAN", "program": "dft", "known_error": "On magnetic metals in our tests, it missed measured formation enthalpies by 0.08 eV per atom and volumes by 2% on average. Its competing phases and elements may have used any of our builds. Put on one zero, their energies agreed within 0.13 meV per atom in nine of ten, but about one magnetic run in fifty ended in another state."}, "notes": ["A learned potential took the relaxation's first steps, and DFT finished it. No distortion of lower symmetry was looked for, except any that an order of spins or orbitals brings, so the crystal may be unstable against one.", "The hull is built from a list of measured and predicted phases of these elements, in the same method. Most of those were relaxed by a learned potential and then loosely by DFT, which in a few left the potential's cell as it was.", "In our tests the cohesive energies of 22 transition metals missed by 0.4 eV per atom on average, and a compound carries its elements' errors in proportion.", "The states at the Fermi level are averaged over about 0.1 eV.", "Our list of phases has no other structure of this formula, so none was compared.", "r²SCAN puts the magnetic metals Cr, Fe and Co too low in energy beside many of their compounds, so one that has been made can seem unstable, most of all where that element is among its competing phases. In our tests, the formation energies of CoSb, Co₂P, Zr₂Co, HfCo₂, FeGe, FeSi and Cr₃Si lay about 0.1 to 0.2 eV per atom above measured ones, but those of Pt's alloys with Cr or Fe (CrPt₃, FePt, FePt₃ and Fe₃Pt) lay about as far below.", "r²SCAN can give a metal moments that are too large, or that the real one lacks, and can choose the wrong order."], "caution": "Some of these results are doubtful; see the notes after them.", "values": {"formation_energy_eV_per_atom": -0.309, "energy_above_hull_meV_per_atom": 63, "cohesive_energy_eV_per_atom": 4.97, "band_gap_eV": 0.0, "states_at_fermi_level_per_eV_per_atom": 0.52, "unenhanced_sommerfeld_coefficient_mJ_per_K2_per_mol_of_atoms": 1.22, "density_g_per_cm3": 8.84, "volume_Å3_per_atom": 13.16, "magnetic_order": "antiferromagnetic", "kind_of_order_is_decided_in_this_method": true, "net_moment_μB_per_formula_unit": 0.0, "dimensions_of_bonding": 3, "is_polar": false, "nearest_neighbours_Å": {"Co–Ga": 2.58, "Nb–Co": 2.58, "Nb–Ni": 2.58}, "neighbours": {"Nb": "4 Co at 2.58 Å, 4 Ni at 2.58 Å and 6 Ga at 2.97 Å", "Co": "4 Ga at 2.58 Å, 4 Nb at 2.58 Å and 6 Ni at 2.97 Å", "Ni": "4 Nb at 2.58 Å, 4 Ga at 2.58 Å and 6 Co at 2.97 Å", "Ga": "4 Co at 2.58 Å, 4 Ni at 2.58 Å and 6 Nb at 2.97 Å"}, "lowest_mixture_of_other_formulas": [{"formula": "Co2NbGa", "space_group": "Fm-3m", "share_of_atoms": 0.5, "formation_energy_eV_per_atom": -0.344, "structure_is_from": "the Materials Project"}, {"formula": "Ni2NbGa", "space_group": "P6_3/mmc", "share_of_atoms": 0.5, "formation_energy_eV_per_atom": -0.4, "structure_is_from": "Alexandria"}], "energy_above_that_mixture_meV_per_atom": 63}, "structure": {"cell": {"a": 5.949}, "sites": [["Nb", "4a", 0, 0, 0], ["Co", "4c", 0.25, 0.25, 0.25], ["Ni", "4d", 0.75, 0.75, 0.75], ["Ga", "4b", 0.5, 0.5, 0.5]], "relaxed_in": "r²SCAN", "before_relaxation": {"source": "a calculated one from the Open Quantum Materials Database", "space_group": "F-43m", "cell": {"a": 5.965}, "sites": [["Nb", "4a", 0, 0, 0], ["Co", "4c", 0.25, 0.25, 0.25], ["Ni", "4d", 0.75, 0.75, 0.75], ["Ga", "4b", 0.5, 0.5, 0.5]]}}, "notes_on_the_results": {"notes": ["The formation energy is relative to bcc Nb, ferromagnetic fcc Co (lower in r²SCAN than its usual form), ferromagnetic fcc Ni and α-Ga.", "In its magnetic order, a distortion strains the crystal by up to 0.5% and shifts atoms by up to 0.03 Å, which is averaged out in the structure that is given."]}, "run_times": {"relaxation_and_ground_state": ["The learned potential PET-OMat, first guess at the structure, which DFT may not use (4 atoms): 11 s on 4 vCPUs (AMD EPYC).", "r²SCAN single point, 7 runs: from 7 s (4 atoms, 1,024 k-points, light settings) to 63 s (8 atoms, 864 k-points, spin-polarised) on 4 vCPUs (Intel Xeon), summing to 3.0 min.", "r²SCAN single point (16 atoms, 256 k-points, spin-polarised, light settings): 12 s on 16 vCPUs (Intel Xeon).", "r²SCAN relaxation (4 atoms, 9×9×9 k-mesh, spin-polarised, 5 steps): 17 s on 4 vCPUs (Intel Xeon).", "r²SCAN relaxation, 3 runs (spin-polarised): from 11 s (8 atoms, 392 k-points, 6 steps) to 36 s (8 atoms, 392 k-points, 10 steps) on 16 vCPUs (Intel Xeon), summing to 72 s.", "r²SCAN single point with band energies (8 atoms, 864 k-points, bands at 213 k-points, spin-polarised): 34 s on 16 vCPUs (Intel Xeon).", "Together these used 45 vCPU-minutes."]}}